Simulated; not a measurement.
{"formula": "InAlAs2", "space_group": "I-42d", "property": "point defect", "of": {"defect": "Mg on Al's site"}, "method": {"name": "r²SCAN+rVV10 supercell at one k-point, searched from several starting structures in PBEsol, corrected for its size, and set against HSE06's band edges", "program": "VASP 6.6.1, with our DFT code for the band edges and the permittivity, and pydefect 0.10.1 for the correction", "known_error": "Twenty-four acceptors' levels were 0.26 eV from measured ones on average, and mostly too deep; formation energies were 0.5 eV off for Schottky and Frenkel pairs, nearly all in halides, and a like calculation of neutral oxygen vacancies was 0.8 eV off."}, "notes": ["Charges from +1 to −1 were calculated, in a supercell of 48 atoms whose images lie 11.0 Å apart. There, at one mean-value k-point, away from Γ, VASP relaxed seven defect structures with PBEsol, and then, with r²SCAN+rVV10, the best at each charge that the defect held. A relaxation stops, often at its first step in the second functional, once it is predicted to gain under 4 meV more in the first or 8 meV in the second, and that gain is counted. One that runs out of steps may have up to 50 meV left. The size correction (after Kumagai and Oba) uses a static permittivity of 12.2 to 12.3 by axis.", "Only the nearest neighbours are listed, so longer bonds may be left out.", "The remaining notes are on the crystal's structure and ground state.", "The gap in r²SCAN+rVV10 is typically 20 to 30% too narrow, by our tests."], "caution": "Some of these results are doubtful; see the notes after them.", "structure": {"cell": {"a": 5.871, "c": 11.689}, "sites": [["In", "4a", 0, 0, 0], ["Al", "4b", 0, 0, 0.5], ["As", "8d", 0.2761, 0.25, 0.125]], "relaxed_in": "r²SCAN+rVV10", "starting_structure": "a calculated one from the Alexandria database"}, "values": {"host_band_gap_eV": 1.64, "stable_charges": [0, -1], "transition_levels": [{"charges": "0/-1", "above_valence_band_eV": 0.04, "below_conduction_band_eV": 1.6, "kind": "shallow acceptor"}], "formation_energy_with_fermi_level_at_valence_band_top_eV": {"0": 1.2, "-1": 1.24}, "formation_energy_with_fermi_level_in_mid_gap_eV": 0.42, "growth_for_these_energies": {"favours_the_defect": "most", "chemical_potentials_from_elements_at_0_K_eV": {"Mg": -1.26, "Al": -1.15}, "in_equilibrium_with": ["solid InAs from the Materials Project", "solid Mg₃As₂ from the Materials Project", "solid MgAs₄ from the Materials Project"]}}, "ground_state": {"method": "r²SCAN+rVV10", "program": "our DFT code", "energy_above_hull_meV_per_atom": 0, "magnetic_order": "none"}, "notes_on_the_results": {"notes": ["Aligned by the mean electrostatic potential, HSE06's valence-band top lies 0.19 eV below r²SCAN+rVV10's, and its conduction-band bottom 0.11 eV above r²SCAN+rVV10's, whose gap is 1.34 eV with the supercell's settings. Unless it is said below, a deep level stays put while those edges move, so its depth changes by that edge's shift.", "The level (0/−1) is shallow: no deeper state of its hole was found by a search that began in PBEsol, and a hydrogen-like model with a calculated band mass of 0.39 free-electron masses binds it by roughly 0.035 eV. No positive state was found to be stable in the gap (though the crossing (+1/−1) lies only 0.35 eV inside the valence band).", "At a charge of −1, it has 4 As at 2.54 Å, where Al had 4 As at 2.45 Å.", "At a charge of +1 it or the atoms near it can rearrange, but the best such structure that was found misses being stable by 0.74 eV where it comes nearest: it has 4 As at 2.46 to 2.68 Å, where Al had 4 As at 2.45 Å, and lies 0.5 Å off the site, and 2 As atoms have moved 0.6 to 0.7 Å off their sites.", "These numbers aren't settled, and are only for information. With the Fermi level at the valence-band top, the formation energy came out at 1.95 eV at a charge of +1.", "With the Fermi level less than 0.40 eV below the conduction-band bottom its energy is below zero, so it would form until it had pushed the Fermi level back.", "The remaining notes are on the crystal's structure and ground state.", "An estimate puts this formula's other structure higher. It rests on a stored DFT result in our DFT code's r²SCAN, shifted by a fit to the scale of our DFT code's r²SCAN+rVV10. Only the shift depends on a structure that a learned potential relaxed."]}, "run_times": {"this_property": ["Our DFT code, r²SCAN single point, 2 runs (8 atoms): 7 s (75 k-points) and 9 s (200 k-points) on 4 vCPUs (AMD EPYC).", "Our DFT code, r²SCAN single point with band energies, 3 runs (8 atoms): from 5 s (5×5×5 k-mesh, bands at 4 k-points) to 12 s (75 k-points, bands at 49 k-points) on 4 vCPUs (AMD EPYC), summing to 26 s.", "Our DFT code, HSE06 single point with band energies (8 atoms, 75 k-points, bands at 3 k-points): 39 s on 16 vCPUs (AMD EPYC).", "Our DFT code, r²SCAN DFPT Γ-point phonons, permittivity and Born charges with their ground state (8 atoms, 147 k-points, 8×8×8 k-mesh for the density and further k-points of its own for the field's response): 49 s on 16 vCPUs (AMD EPYC).", "pydefect, finite-size charge corrections, 6 runs: 2 s each on 4 vCPUs (Intel Xeon), summing to 12 s.", "Its runs, timed or not, include those on the perfect crystal, and any on an element, but not those behind its hull of competing phases."]}}